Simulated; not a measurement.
{"formula": "Ga23O27N5", "space_group": "P1", "property": "Bader charges", "method": {"name": "r²SCAN, with Bader's analysis of the density", "program": "our DFT code", "known_error": "In our tests on over 100 crystals, our DFT code's and VASP's mean charges of an element differed by 0.01 e in the median, and by about 0.3 e at most, in perchlorates, where our DFT code's match a calculation with all the electrons."}, "notes": ["Sites are numbered by element in the order of the structure's list, and are given only where an element's atoms differ by 0.05 e or more.", "A Bader charge is not an oxidation state: in a salt it's usually smaller, and in an alloy it also counts how the atoms share the space.", "Our own script averages the atoms' charges, and gives any maximum of the density on a bond between two like atoms of a non-metal or metalloid to those atoms.", "The remaining notes are on the crystal's structure and ground state.", "The gap in r²SCAN is typically 20 to 30% too narrow, by our tests."], "structure": {"cell": {"a": 5.839, "b": 5.844, "c": 19.328, "alpha": 81.85, "beta": 82.25, "gamma": 60.54}, "sites": [["Ga", "1a", 0, 0, 0], ["Ga", "1a", -0.0018, 0.4653, 0.0952], ["Ga", "1a", 0.0207, 0.4673, 0.5949], ["Ga", "1a", 0.0227, 0.9689, 0.5958], ["Ga", "1a", 0.1503, 0.1083, 0.7293], ["Ga", "1a", 0.2293, 0.1891, 0.445], ["Ga", "1a", 0.2593, 0.7222, 0.3456], ["Ga", "1a", 0.2604, 0.7155, 0.8485], ["Ga", "1a", 0.2692, 0.2385, 0.2572], ["Ga", "1a", 0.3805, 0.3048, 0.9654], ["Ga", "1a", 0.4899, 0.4445, 0.6968], ["Ga", "1a", 0.496, 0.4615, 0.0919], ["Ga", "1a", 0.4978, 0.9711, 0.0945], ["Ga", "1a", 0.5055, 0.9758, 0.597], ["Ga", "1a", 0.5192, 0.5084, 0.5071], ["Ga", "1a", 0.6283, 0.5954, 0.2251], ["Ga", "1a", 0.7354, 0.6796, 0.9376], ["Ga", "1a", 0.7533, 0.7159, 0.3429], ["Ga", "1a", 0.7587, 0.2227, 0.3461], ["Ga", "1a", 0.7598, 0.2131, 0.8466], ["Ga", "1a", 0.7837, 0.7469, 0.7548], ["Ga", "1a", 0.8919, 0.8405, 0.4742], ["Ga", "1a", 0.9719, 0.9363, 0.1892], ["O", "1a", 0.0603, 0.0178, 0.9047], ["O", "1a", 0.0597, 0.0239, 0.4084], ["O", "1a", 0.0611, 0.5563, 0.4058], ["O", "1a", 0.0905, 0.5324, 0.9136], ["O", "1a", 0.177, 0.6444, 0.0408], ["O", "1a", 0.1775, 0.1596, 0.0371], ["O", "1a", 0.302, 0.2826, 0.1547], ["O", "1a", 0.3171, 0.8058, 0.6611], ["O", "1a", 0.3219, 0.2774, 0.6625], ["O", "1a", 0.3357, 0.7665, 0.1555], ["O", "1a", 0.433, 0.8931, 0.7851], ["O", "1a", 0.4425, 0.4082, 0.2872], ["O", "1a", 0.4534, 0.4118, 0.7918], ["O", "1a", 0.5636, 0.5141, 0.9089], ["O", "1a", 0.5663, 0.5275, 0.4076], ["O", "1a", 0.583, 0.029, 0.9075], ["O", "1a", 0.5999, 0.0204, 0.4077], ["O", "1a", 0.6815, 0.6494, 0.0408], ["O", "1a", 0.6992, 0.6696, 0.5361], ["O", "1a", 0.7006, 0.1434, 0.537], ["O", "1a", 0.7992, 0.3005, 0.157], ["O", "1a", 0.8039, 0.7701, 0.1566], ["O", "1a", 0.8164, 0.7921, 0.6542], ["O", "1a", 0.848, 0.2752, 0.6586], ["O", "1a", 0.9337, 0.3931, 0.7836], ["O", "1a", 0.9391, 0.9038, 0.2881], ["O", "1a", 0.9578, 0.9129, 0.7849], ["N", "1a", 0.1641, 0.6742, 0.5386], ["N", "1a", 0.1979, 0.1568, 0.5427], ["N", "1a", 0.4472, 0.8796, 0.2871], ["N", "1a", 0.6424, 0.1693, 0.0359], ["N", "1a", 0.9123, 0.4132, 0.2873]], "relaxed_in": "r²SCAN", "starting_structure": "a calculated one from the Alexandria database"}, "values": {"mean_charges_e": {"Ga": 1.92, "O": -1.33, "N": -1.66}, "charges_of_unlike_sites_e": {"Ga1": 1.86, "Ga2": 1.99, "Ga3": 1.9, "Ga4": 1.91, "Ga5": 2.0, "Ga6": 1.84, "Ga7": 1.93, "Ga8": 2.02, "Ga9": 1.79, "Ga10": 1.94, "Ga11": 1.92, "Ga12": 1.94, "Ga13": 1.93, "Ga14": 1.94, "Ga15": 1.86, "Ga16": 1.89, "Ga17": 1.94, "Ga18": 1.89, "Ga19": 1.93, "Ga20": 2.02, "Ga21": 1.94, "Ga22": 1.94, "Ga23": 1.94, "O1": -1.3, "O2": -1.34, "O3": -1.33, "O4": -1.3, "O5": -1.35, "O6": -1.35, "O7": -1.35, "O8": -1.34, "O9": -1.34, "O10": -1.32, "O11": -1.31, "O12": -1.35, "O13": -1.29, "O14": -1.34, "O15": -1.35, "O16": -1.31, "O17": -1.33, "O18": -1.34, "O19": -1.35, "O20": -1.35, "O21": -1.33, "O22": -1.34, "O23": -1.34, "O24": -1.33, "O25": -1.31, "O26": -1.34, "O27": -1.34}, "mean_basin_volumes_Å3": {"Ga": 7.7, "O": 12.1, "N": 12.4}}, "ground_state": {"method": "r²SCAN", "program": "our DFT code", "energy_above_hull_meV_per_atom": 68, "magnetic_order": "none"}, "run_times": {"this_property": ["Our DFT code, r²SCAN single point with Bader charges (55 atoms, 84 k-points): 1.8 min on 16 vCPUs (Intel Xeon)."]}}